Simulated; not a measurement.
{"formula": "ZnTeO4", "space_group": "P2/c", "property": "band gap", "method": {"name": "HSE06, without phonons or spin–orbit coupling, but for the values that name the coupling", "program": "dft", "known_error": "In our tests on 31 oxides and halides of Zn, Cd, Ga, In, Ge, Sn or Sb, HSE06's gap was nearly always narrower than the measured one, by 0.55 eV on average."}, "notes": ["The change that spin–orbit coupling makes to the gap is from HSE06 made self-consistent with it.", "Coordinates of k are in the reciprocal axes of the conventional cell."], "values": {"band_gap_eV": 2.71, "gap_type": "indirect", "valence_top_at": "zone-boundary point k = (0.5, 0, 0)", "conduction_bottom_at": "Γ", "least_direct_gap_eV": 3.04, "least_direct_gap_at": "Γ", "band_gap_with_spin_orbit_eV": 2.72, "least_direct_gap_with_spin_orbit_eV": 3.04}, "structure": {"cell": {"a": 4.702, "b": 5.661, "c": 5.042, "beta": 94.15}, "sites": [["Zn", "2e", 0, 0.1541, 0.25], ["Te", "2f", 0.5, 0.6639, 0.25], ["O", "4g", 0.2406, 0.1236, 0.5921], ["O", "4g", 0.2817, 0.3962, 0.0624]], "relaxed_in": "r²SCAN", "starting_structure": "a calculated one, made by putting other elements into a structure from the Materials Project or the Crystallography Open Database and relaxing it with the learned potential PET-OMat"}, "ground_state": {"method": "r²SCAN", "program": "dft", "energy_above_hull_meV_per_atom": 0, "band_gap_eV": 1.49, "band_gap_with_spin_orbit_eV": 1.5, "magnetic_order": "none"}, "run_times": {"this_property": ["HSE06 single point with band energies, 2 runs (12 atoms): 9 s (36 k-points, bands at 1 k-point) and 35 s (108 k-points, bands at 5 k-points) on 16 vCPUs (AMD EPYC).", "HSE06+SOC single point with band energies (12 atoms, 36 k-points, bands at 1 k-point): 80 s on 16 vCPUs (AMD EPYC).", "Together these used 33 vCPU-minutes."]}}